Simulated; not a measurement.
{"conductor": "NiSi2 (fluorite)", "space_group": "Fm-3m (225)", "shape": "a free-standing (111) film with both faces ending in Si that, as cut, lies 0.78 Å above the next layer, of Ni", "atoms_in_the_bare_cut's_repeat": "NiSi2", "nominal_thickness_nm_at_r²SCAN's_lattice": 0.31, "series": ["The (111) films of NiSi2 (fluorite) with both faces ending in Si that, as cut, lies 0.78 Å above the next layer, of Ni"], "about": "The ballistic conductance counts the channels that are open along the current, with the atoms at rest. It's the most that this perfect periodic structure could pass, with ideal contacts, and isn't a resistivity: a real line conducts far less once it's longer than a mean free path, and roughness can scatter its surface's states most.", "method": "Plane-wave PAW DFT in VASP, in r²SCAN, PBEsol and RPBE, at 450 eV, with the datasets Si and Ni, about 15 Å of vacuum and no dipole correction. The structure is r²SCAN's, and in PBEsol and RPBE it's scaled evenly to that method's own bulk volume, without being relaxed again. The self-consistent run, which gives the work function, has a Gaussian smearing of 0.06 eV, and k-points that span 60 Å or more. In its fixed potential we took the bands and their slopes at 529 k-points in r²SCAN, on a mesh that is 4 times as fine near the Fermi level. Our own script then continued each level linearly across its cell of that mesh, found the chemical potential at 300 K, and averaged the number of open channels over the electrons' energies. The bulk's values are calculated likewise, along the same direction. The nominal thickness is that of a layer that holds the conductor's atoms at the bulk's mean volume for an atom. The excess energy is at 0 K, over as much of the bulk crystal as its atoms make. 1 fΩ m² is 10⁻¹⁵ Ω m², and one quantum is 77.5 µS.", "structure_found_by": "It's a flat cut through the crystal. It keeps r²SCAN's bulk lattice along its plane, in the shortest repeat. PBEsol relaxed all its atoms, both as cut and from a shaken start with no symmetry. The shaken one ended no lower, to within 4 meV, so r²SCAN then relaxed the other. Longer repeats and other packings weren't searched, so it needn't be the lowest form, and a real film might reconstruct or break up. r²SCAN's relaxation has 0.1 eV of smearing, and k-points that span 40 Å or more. With those it also tried a start with parallel moments. No moment of 0.1 μB stayed that lowers the cell by 3 meV, so the final runs start with no spin.", "tests": "Our sums gave free electrons' exact conductance within 1% in one, two and three dimensions, but they can miscount at a node or a small gap, usually upwards, unless the mesh there is very fine. Several metals' bulk conductances are within about 1% of those that a second code, our DFT code, gave by another method, and CoSi's and CuAl2's within 3%. A finer mesh moved most tested bulks' by at most about 1%. In seven films, of Cu, Ru, Mo, NiAl, MoP, CoSi and NbAs, a cutoff of 600 eV, 5 Å more vacuum, denser k-points or a finer mesh for the bands moved r²SCAN's conductance by at most 1.1%, its excess energy by 0.4% and its work function by 0.03 eV (0.7%). ", "lab_check": "The conductance hasn't been checked against measurements. The work functions missed our check, on 24 clean faces of ten elements, in films of 1.5 nm or more, against Derry, Kern and Worth's recommended values (as arXiv:1902.07811 quotes them). On average r²SCAN's were 0.28 eV (5.9%) off, PBEsol's 0.20 eV (4.2%) and RPBE's 0.41 eV (8.7%), mostly too low, where our mark was 5%. Their changes between faces were 38 to 43% off, against a mark of 35%, though about 89% had the right sign.", "results": {"r²SCAN": {"ballistic_conductance_along": {"[10-1]": {"in_quanta_of_2e2_over_h_per_nm_of_width": 4.2, "per_area_of_the_cross_section_per_fOhm_m2": 1.05, "the_bulk's_per_fOhm_m2": 0.551, "over_the_bulk's": 1.9, "quanta_with_the_chemical_potential_shifted_by_eV": {"-0.2": 2.81, "-0.1": 3.6, "+0.1": 4.61, "+0.2": 4.56}, "conductivity_over_the_bulk's_if_all_states_had_one_lifetime": 1.8}, "[1-21]": {"in_quanta_of_2e2_over_h_per_nm_of_width": 4.11, "per_area_of_the_cross_section_per_fOhm_m2": 1.02, "the_bulk's_per_fOhm_m2": 0.572, "over_the_bulk's": 1.79, "quanta_with_the_chemical_potential_shifted_by_eV": {"-0.2": 2.74, "-0.1": 3.53, "+0.1": 4.51, "+0.2": 4.51}, "conductivity_over_the_bulk's_if_all_states_had_one_lifetime": 1.8}}, "density_of_states_at_the_chemical_potential_per_eV_and_atom_of_the_conductor": 0.52, "the_bulk's_density_of_states": 0.272, "work_function_eV": 4.43, "excess_energy_eV_per_atom": 0.627, "excess_energy_per_nominal_surface_J_m2": 1.2}, "PBEsol": {"lengths_scaled_by": 1.0016, "ballistic_conductance_along": {"[10-1]": {"in_quanta_of_2e2_over_h_per_nm_of_width": 4.27, "per_area_of_the_cross_section_per_fOhm_m2": 1.06, "the_bulk's_per_fOhm_m2": 0.584, "over_the_bulk's": 1.82, "quanta_with_the_chemical_potential_shifted_by_eV": {"-0.2": 2.97, "-0.1": 3.7, "+0.1": 4.66, "+0.2": 4.58}, "conductivity_over_the_bulk's_if_all_states_had_one_lifetime": 1.69}, "[1-21]": {"in_quanta_of_2e2_over_h_per_nm_of_width": 4.17, "per_area_of_the_cross_section_per_fOhm_m2": 1.04, "the_bulk's_per_fOhm_m2": 0.608, "over_the_bulk's": 1.71, "quanta_with_the_chemical_potential_shifted_by_eV": {"-0.2": 2.92, "-0.1": 3.63, "+0.1": 4.56, "+0.2": 4.54}, "conductivity_over_the_bulk's_if_all_states_had_one_lifetime": 1.69}}, "density_of_states_at_the_chemical_potential_per_eV_and_atom_of_the_conductor": 0.54, "the_bulk's_density_of_states": 0.29, "work_function_eV": 4.43, "excess_energy_eV_per_atom": 0.679, "excess_energy_per_nominal_surface_J_m2": 1.3}, "RPBE": {"lengths_scaled_by": 1.0172, "ballistic_conductance_along": {"[10-1]": {"in_quanta_of_2e2_over_h_per_nm_of_width": 4.29, "per_area_of_the_cross_section_per_fOhm_m2": 1.05, "the_bulk's_per_fOhm_m2": 0.595, "over_the_bulk's": 1.76, "quanta_with_the_chemical_potential_shifted_by_eV": {"-0.2": 3.09, "-0.1": 3.75, "+0.1": 4.64, "+0.2": 4.5}, "conductivity_over_the_bulk's_if_all_states_had_one_lifetime": 1.57}, "[1-21]": {"in_quanta_of_2e2_over_h_per_nm_of_width": 4.17, "per_area_of_the_cross_section_per_fOhm_m2": 1.02, "the_bulk's_per_fOhm_m2": 0.62, "over_the_bulk's": 1.65, "quanta_with_the_chemical_potential_shifted_by_eV": {"-0.2": 3.02, "-0.1": 3.67, "+0.1": 4.52, "+0.2": 4.45}, "conductivity_over_the_bulk's_if_all_states_had_one_lifetime": 1.57}}, "density_of_states_at_the_chemical_potential_per_eV_and_atom_of_the_conductor": 0.567, "the_bulk's_density_of_states": 0.3, "work_function_eV": 4.34, "excess_energy_eV_per_atom": 0.501, "excess_energy_per_nominal_surface_J_m2": 0.93}}, "agreement_on_the_conductance_per_area": {"[10-1]": {"range_across_methods_as_percent_of_their_mean": 1, "it_is": "above the bulk's in every method"}, "[1-21]": {"range_across_methods_as_percent_of_their_mean": 2, "it_is": "above the bulk's in every method"}}, "inside_the_film": {"about": "In r²SCAN. The shares of the conductance along [10-1] weigh each state by its projections on the atoms' spheres, which favour d orbitals.", "layers": 3, "spacings_of_the_top_layers_in_the_bulk_and_here_A": [[0.777, 0.549], [0.777, 0.549]], "percent_of_the_conductance_by_layer_from_the_top": [["Si", 17.7], ["Ni", 64.7], ["Si", 17.7]]}, "structure_in_r²SCAN": {"repeat_A": [[3.8064, 0.0, 0.0], [1.9032, 3.2965, 0.0]], "currents'_directions": {"[10-1]": [1.0, 0.0, 0.0], "[1-21]": [0.0, -1.0, 0.0]}, "atoms_A": [["Si", 3.806, 2.198, 7.751], ["Ni", 1.903, 1.099, 8.3], ["Si", 0.0, 0.0, 8.849]]}, "run_times": ["r²SCAN relaxation of a bulk crystal, in VASP, 2 runs (3 atoms): 15 to 37 s each on 16 vCPUs (Intel Xeon).", "r²SCAN bands of a bulk crystal, in VASP (3 atoms): 272 s on 32 vCPUs (AMD EPYC).", "PBEsol relaxation of a bulk crystal, in VASP, 2 runs (3 atoms): 10 to 131 s each on 16 vCPUs (AMD EPYC, Intel Xeon).", "PBEsol bands of a bulk crystal, in VASP (3 atoms): 109 s on 32 vCPUs (AMD EPYC).", "RPBE relaxation of a bulk crystal, in VASP, 2 runs (3 atoms): 12 to 18 s each on 16 vCPUs (AMD EPYC).", "RPBE bands of a bulk crystal, in VASP (3 atoms): 127 s on 32 vCPUs (AMD EPYC).", "PBEsol relaxation of a film, in VASP, 2 runs (3 atoms): 85 to 176 s each on 16 vCPUs (Intel Xeon).", "r²SCAN relaxation of a film, in VASP (3 atoms): 69 s on 16 vCPUs (AMD EPYC).", "r²SCAN single point of a film, in VASP (3 atoms): 90 s on 16 vCPUs (Intel Xeon).", "r²SCAN bands of a film, in VASP (3 atoms): 433 s on 16 vCPUs (AMD EPYC).", "r²SCAN single point of a bulk crystal, in VASP (3 atoms): 130 s on 16 vCPUs (AMD EPYC).", "PBEsol bands of a film, in VASP (3 atoms): 231 s on 16 vCPUs (AMD EPYC).", "PBEsol single point of a bulk crystal, in VASP (3 atoms): 58 s on 16 vCPUs (AMD EPYC).", "RPBE bands of a film, in VASP (3 atoms): 224 s on 16 vCPUs (Intel Xeon).", "RPBE single point of a bulk crystal, in VASP (3 atoms): 33 s on 16 vCPUs (Intel Xeon)."]}